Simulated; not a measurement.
{"formula": "Ag5In4", "space_group": "P-1", "property": "plasma frequency and Fermi velocity", "method": {"name": "r²SCAN", "program": "The DFT code and BoltzTraP2 26.3.1", "known_error": "In our tests on 28 metals, its plasma frequencies missed the measured ones by 13% in the median and were mostly too high, most of all in the magnets Fe and FeSn, at 1.7 and 2.6 times the measured."}, "notes": ["The sums over the Fermi surface are at 300 K, without spin–orbit coupling. The plasma frequency is Drude's, unscreened. All electrons are taken to have one mean free path λ, which isn't calculated. Correlations that make electrons heavier are left out."], "caution": "Some of these results are doubtful; see the notes after them.", "values": {"plasma_frequency_eV": 7.37, "rms_fermi_velocity_1e5_m_per_s": 11.3, "resistivity_times_mean_free_path_1e-16_ohm_m2": 10.8, "lowest_plasma_frequency_eV": 6.41, "highest_plasma_frequency_eV": 8.02, "resistivity_times_mean_free_path_along_best_axis_1e-16_ohm_m2": 9.18, "resistivity_times_mean_free_path_along_worst_axis_1e-16_ohm_m2": 13.9}, "structure": {"cell": {"a": 4.267, "b": 5.142, "c": 9.635, "alpha": 72.06, "beta": 88.01, "gamma": 64.61}, "sites": [["Ag", "1a", 0, 0, 0], ["Ag", "2i", 0.3253, 0.3372, 0.7682], ["Ag", "2i", 0.337, 0.3344, 0.4473], ["In", "2i", 0.0044, 0.9883, 0.3389], ["In", "2i", 0.3331, 0.3328, 0.1124]], "relaxed_in": "r²SCAN", "starting_structure": "a calculated one from the Alexandria database"}, "ground_state": {"method": "r²SCAN", "program": "dft", "energy_above_hull_meV_per_atom": 57, "magnetic_order": "none"}, "notes_on_the_results": {"notes": ["The plasma frequency is 8.02 eV at 23° from [11−1], 7.58 at 17° from [111] and 6.41 at 8° from the normal to the ac plane, with a root mean square of 7.37. On their own k-mesh, these sums have 0.33 states per eV and atom at the Fermi level.", "The resistivity times λ is 9.18 × 10⁻¹⁶ Ω m² at 20° from [10−1], 10.4 at 18° from [111] and 13.9 at 10° from the normal to the ac plane, with a harmonic mean of 10.8.", "A check of the slopes at some points suggests that the interpolation makes the plasma frequency about 3% too low."]}, "run_times": {"this_property": ["r²SCAN single point with band energies, 25 runs (9 atoms, 252 k-points): from 16 s (bands at 218 k-points) to 43 s (bands at 1,115 k-points) on 16 vCPUs (AMD EPYC), summing to 12 min.", "BoltzTraP2, band interpolation and Boltzmann transport, 3 runs (9 atoms, 6 bands): from 15 s (218 irreducible k-points) to 21 s (1,586 irreducible k-points) on 4 vCPUs (AMD EPYC), summing to 55 s.", "BoltzTraP2, band interpolation and Boltzmann transport, 2 runs (9 atoms, 6 bands): 56 s (4,837 irreducible k-points) and 8.9 min (13,378 irreducible k-points) on 32 vCPUs.", "Together these used 8.5 vCPU-hours."]}}